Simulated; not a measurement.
{"formula": "Th2Co17", "space_group": "R-3m", "property": "magnetic ground state among collinear orders", "method": {"name": "r²SCAN", "program": "dft", "known_error": "On metals of V to Ni other than oxides and halides in our tests, it told rightly whether a magnet has a net moment or is an antiferromagnet in 82 of 96, made strong magnets' net moments 14% too large on average, and gave moments to 13 of 22 that have no magnetic order. Its competing phases and elements may have used any of our builds. Put on one zero, their energies agreed within 0.13 meV per atom in nine of ten, but about one magnetic run in fifty ended in another state."}, "notes": ["The moments are spins alone, and a site's is that within a sphere whose radius is about 0.4 of its atom's shortest bond.", "A label such as Co1 counts that element's sites, in the structure's order.", "The values with spin–orbit coupling rest on a further run, with no atom moved and the spins started along c. All the others leave it out.", "Moments that are too large can reverse the polarisation's sign, as they do in iron.", "In our tests r²SCAN made most magnetic metals' net moments too large, a few by over half. A weak moment can be several times too large, and even a large one may not be real."], "caution": "Some of these results are doubtful; see the notes after them.", "structure": {"cell": {"a": 8.338, "c": 12.183}, "sites": [["Th", "6c", 0, 0, 0.3431], ["Co", "6c", 0, 0, 0.095], ["Co", "9d", 0.5, 0, 0.5], ["Co", "18f", 0.2813, 0, 0], ["Co", "18h", 0.1648, 0.8352, 0.1787]], "relaxed_in": "r²SCAN", "starting_structure": "a calculated one from the Materials Project"}, "values": {"magnetic_order": "ferromagnetic", "kind_of_order_is_decided_in_this_method": true, "net_moment_μB_per_formula_unit": 26.54, "magnetisation_T": 1.27, "site_moments_μB": {"Th": -0.38, "Co1": 1.91, "Co2": 1.88, "Co3": 1.81, "Co4": 1.73}, "spin_polarisation_at_fermi_level_percent": -69, "with_spin_orbit": {"sizes_of_spin_moments_μB": {"Th": 0.36, "Co": {"from": 1.73, "to": 1.91}}, "net_spin_moment_μB_per_formula_unit": 26.54}, "without_it_on_the_same_k_points": {"sizes_of_spin_moments_μB": {"Th": 0.38, "Co": {"from": 1.73, "to": 1.91}}, "net_spin_moment_μB_per_formula_unit": 26.48}, "list_of_orders": [{"order": "parallel spins", "energy_meV_per_magnetic_atom": 0}, {"order": "spins opposed in none of the Co1–Co1 pairs at 2.31 Å, none of the Co2–Co3 pairs at 2.37 Å, none of the Co2–Co4 pairs at 2.40 Å and all of the Co1–Co2 pairs at 2.56 Å", "energy_meV_per_magnetic_atom": 95}, {"order": "spins opposed in all of the Co1–Co1 pairs at 2.31 Å, half of the Co2–Co3 pairs at 2.37 Å, none of the Co2–Co4 pairs at 2.40 Å and none of the Co1–Co2 pairs at 2.56 Å", "energy_meV_per_magnetic_atom": 181}]}, "measured": ["Measured: saturation moment per atom 1.27 μB (Th2Zn17 type, 0 K)."], "ground_state": {"method": "r²SCAN", "program": "dft", "energy_above_hull_meV_per_atom": 0}, "notes_on_the_results": {"notes": ["By their coarse meshes of k-points, the list's energies can be several meV off.", "The polarisation is averaged over about 0.1 eV, and is negative since it favours the minority spin.", "The opposed moments on Th are too small to count in the order's name, and over 0.5 μB they would make it ferrimagnetic.", "This is the lowest state found from 15 collinear starts. The list's distances and energies, per Co, are from rougher runs with fewer k-points, on the structure relaxed from parallel spins. The list leaves out further states, from +182 up."]}}